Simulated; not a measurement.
{"formula": "Ga2Se3", "space_group": "Cc", "property": "point defect", "of": {"defect": "Se vacancy", "site": ["Se", "4a", 0.1342, 0.4146, 0.3631]}, "method": {"name": "HSE06 supercell at one k-point, with the atoms held where r²SCAN left them after a search in PBEsol, and corrected for its size", "program": "VASP 6.6.1, with our DFT code for the band gap and the permittivities, and pydefect 0.10.1 for the correction", "known_error": "Seven anion vacancies' levels were 0.5 eV from measured ones on average."}, "notes": ["The remaining notes are on the crystal's structure and ground state.", "The gap in r²SCAN is typically 20 to 30% too narrow, by our tests."], "caution": "Some of these results are doubtful; see the notes after them.", "values": {"host_band_gap_eV": 2.11, "stable_charges": [2, 0, -2], "further_charges_may_be_stable": true, "transition_levels": [{"charges": "+2/0", "above_valence_band_eV": 0.27, "below_conduction_band_eV": 1.84}, {"charges": "0/-2", "above_valence_band_eV": 1.92, "below_conduction_band_eV": 0.19}]}, "structure": {"cell": {"a": 6.727, "b": 11.829, "c": 6.696, "beta": 108.6}, "sites": [["Ga", "4a", 0, 0.085, 0], ["Ga", "4a", 0.032, 0.2514, 0.5036], ["Se", "4a", 0.1342, 0.4146, 0.3631], ["Se", "4a", 0.145, 0.2565, 0.8898], ["Se", "4a", 0.1617, 0.0782, 0.3849]], "relaxed_in": "r²SCAN", "starting_structure": "a measured one from the Crystallography Open Database"}, "ground_state": {"method": "r²SCAN", "program": "our DFT code", "energy_above_hull_meV_per_atom": 0, "magnetic_order": "none"}, "notes_on_the_results": {"notes": ["Charges from +2 to −2 were calculated, in a supercell of 50 atoms whose images lie 10.9 Å apart. There, at one mean-value k-point, away from Γ, VASP relaxed 15 defect structures with PBEsol, and then, with r²SCAN, the best at each charge that the defect held. A relaxation stops, often at its first step in the second functional, once it is predicted to gain under 4 meV more in the first or 8 meV in the second, and that gain is counted. One that runs out of steps may have up to 50 meV left. The size correction (after Kumagai and Oba) uses a static permittivity of 9.5 to 12.0 by axis. Of three sites it is on the one that is lowest at a charge of +2, by 0.42 and 0.51 eV in PBEsol. Its other charges were started only there, and on another site its levels may differ.", "VASP then ran HSE06 on five of the defect's structures and on the perfect cell, with the atoms held. Those are the states that were stable in r²SCAN or might become so, and the hybrid hasn't tested any other charge. The valence-band top is the perfect cell's highest level, moved by r²SCAN's step from its k-point to the true top, and the gap of 2.1 eV is HSE06's by our DFT code.", "As the Fermi level rises through the gap, the defect's charge goes from +2 to 0, then −2. (+2/0) lies 0.27 eV above the valence-band top and 1.84 eV below the conduction-band bottom. It takes more than one electron at once (negative U), and there the charge +1 lies 0.92 eV higher. (0/−2) lies 1.92 eV above the valence-band top and 0.19 eV below the conduction-band bottom. It takes more than one electron at once, but there the charge −1 lies 0.03 eV higher, so near that a negative U isn't shown.", "Counting from the valence-band top, the study from r²SCAN's energies, in the same gap, has (+2/0) at 0.15 eV; (0/−1) at 1.79 eV; (−1/−2) at 1.85 eV.", "At a charge of +2, its 2 nearest Ga (at first 2.34 Å away) move about 0.8 Å outwards. At a charge of 0, its 2 nearest Ga (at first 2.34 Å away) move about 0.4 Å inwards. At a charge of −2, its 2 nearest Ga (at first 2.34 Å away) move about 0.55 Å inwards.", "That near the valence-band top, and at so high a charge, (+2/0) may not lie in the gap at all, given the error of the correction for the cell's size. That near the conduction-band bottom, and at so high a charge, (0/−2) may not lie in the gap at all, given the error of the correction for the cell's size.", "The remaining notes are on the crystal's structure and ground state.", "Only estimates put some other structures of this formula higher, so one may still be lower. They rest partly on a stored DFT result in VASP's r²SCAN, shifted by a fit to the scale of our DFT code's r²SCAN, and partly on a structure that a learned potential relaxed, and DFT didn't."]}, "run_times": {"this_property": ["Our DFT code, r²SCAN single point (10 atoms, 36 k-points): 5 s on 4 vCPUs (AMD EPYC 9R05).", "Our DFT code, HSE06 single point with band energies (10 atoms, 36 k-points, bands at 1 k-point): 69 s on 16 vCPUs (AMD EPYC).", "Our DFT code, r²SCAN single point with band energies (10 atoms, 80 k-points, bands at 4 k-points): 47 s on 4 vCPUs (Intel Xeon).", "Our DFT code, r²SCAN DFPT Γ-point phonons, permittivity and Born charges with their ground state (10 atoms, 4×4×4 k-mesh, 6×6×6 k-mesh for the density and further k-points of its own for the field's response): 2.1 min on 16 vCPUs (AMD EPYC).", "pydefect, finite-size charge corrections, 20 runs: 2 to 3 s each on 4 vCPUs, summing to 41 s.", "Its runs, timed or not, include those on the perfect crystal, and the semilocal search for the defect's structures."]}}